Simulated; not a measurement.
{"formula": "C4H6K2MoO11", "space_group": "P2_1", "property": "Bader charges", "method": {"name": "r²SCAN+U+rVV10 (U = 2.7 eV on Mo), with Bader's analysis of the density", "program": "our DFT code", "known_error": "In our tests on over 100 crystals, our DFT code's and VASP's mean charges of an element differed by 0.01 e in the median, and by about 0.3 e at most, in perchlorates, where our DFT code's match a calculation with all the electrons."}, "notes": ["Sites are numbered by element in the order of the structure's list, and are given only where an element's atoms differ by 0.05 e or more.", "A Bader charge is not an oxidation state: in a salt it's usually smaller, and in an alloy it also counts how the atoms share the space.", "Our own script averages the atoms' charges, and gives any maximum of the density on a bond between two like atoms of a non-metal or metalloid to those atoms.", "The remaining notes are on the crystal's structure and ground state.", "In our tests on oxides, the gap in r²SCAN with a U missed measured ones by 0.5 eV on average, and was about as often too wide as too narrow."], "structure": {"cell": {"a": 7.12, "b": 10.497, "c": 7.443, "beta": 95.03}, "sites": [["K", "2a", 0.0887, 0, 0.287], ["K", "2a", 0.3612, 0.2781, 0.0071], ["Mo", "2a", 0.0948, 0.9079, 0.7708], ["H", "2a", 0.1021, 0.1896, 0.6681], ["H", "2a", 0.1792, 0.2896, 0.5495], ["H", "2a", 0.2096, 0.7038, 0.3338], ["H", "2a", 0.3098, 0.5969, 0.8299], ["H", "2a", 0.3814, 0.4399, 0.4044], ["H", "2a", 0.5105, 0.5735, 0.3409], ["C", "2a", 0.2087, 0.6004, 0.3117], ["C", "2a", 0.2193, 0.576, 0.1108], ["C", "2a", 0.3891, 0.544, 0.4106], ["C", "2a", 0.424, 0.5826, 0.6051], ["O", "2a", 0.005, 0.247, 0.1524], ["O", "2a", 0.0401, 0.55, 0.3667], ["O", "2a", 0.1099, 0.4909, 0.0404], ["O", "2a", 0.1352, 0.3074, 0.2883], ["O", "2a", 0.1614, 0.2738, 0.6754], ["O", "2a", 0.2271, 0.8678, 0.6002], ["O", "2a", 0.2532, 0.0345, 0.9031], ["O", "2a", 0.2742, 0.9082, 0.9838], ["O", "2a", 0.2776, 0.5682, 0.6988], ["O", "2a", 0.3364, 0.636, 0.0284], ["O", "2a", 0.4234, 0.1217, 0.3288]], "relaxed_in": "r²SCAN+U+rVV10 (U = 2.7 eV on Mo)", "starting_structure": "a measured one from the Crystallography Open Database"}, "values": {"mean_charges_e": {"K": 0.9, "Mo": 2.77, "H": 0.35, "C": 0.99, "O": -0.96}, "charges_of_unlike_sites_e": {"H1": 0.61, "H2": 0.6, "H3": 0.06, "H4": 0.65, "H5": 0.07, "H6": 0.08, "C1": 0.56, "C2": 1.72, "C3": -0.02, "C4": 1.68, "O1": -0.54, "O2": -1.17, "O3": -1.28, "O4": -0.58, "O5": -1.24, "O6": -0.89, "O7": -0.56, "O8": -0.56, "O9": -1.25, "O10": -1.27, "O11": -1.27}, "mean_basin_volumes_Å3": {"K": 19.6, "Mo": 8.9, "H": 4.1, "C": 6.2, "O": 15.6}}, "ground_state": {"method": "r²SCAN+U+rVV10", "program": "our DFT code", "energy_above_hull_meV_per_atom": 340, "magnetic_order": "none"}, "notes_on_the_results": {"notes": ["The basins leave out 3% of the cell, where the density is under 0.001 electrons per bohr³."]}, "run_times": {"this_property": ["Our DFT code, r²SCAN+U+rVV10 single point with Bader charges (48 atoms, 72 k-points): 59 s on 16 vCPUs (AMD EPYC)."]}}